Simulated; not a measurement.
{"formula": "SrGeP2", "space_group": "C2/c", "property": "spin–orbit splittings at the band edges", "method": {"name": "r²SCAN with spin–orbit coupling", "program": "dft", "known_error": "In our tests on 11 semiconductors with no atom heavier than tellurium, r²SCAN's split-off energies were typically 5% under the measured ones (in Carrier and Wei, arXiv:cond-mat/0403409), while its gaps are usually too narrow, and its spin splittings have had only one test against measurement (Sakano et al., arXiv:1205.3005)."}, "notes": ["The bands, and so the gap, were made self-consistent with spin–orbit coupling, with no atom moved.", "The crystal has an inversion, which with time reversal keeps every level twofold, so no band's spins are split.", "Coordinates of k are in the reciprocal axes of the conventional cell.", "The remaining notes are on the crystal's structure and ground state.", "The gap in r²SCAN is typically 20 to 30% too narrow, by our tests."], "values": {"r²SCAN_gap_without_the_coupling_eV": 1.2, "r²SCAN_gap_with_the_coupling_eV": 1.19, "valence_top_at": "near k = (0.19, 0.19, −0.04)", "conduction_bottom_at": "near k = (0.04, 0, 0.25)", "valence_spin_splitting_meV": 0, "valence_spin_splitting_coefficient_α_eV_Å": 0, "conduction_spin_splitting_meV": 0, "conduction_spin_splitting_coefficient_α_eV_Å": 0}, "structure": {"cell": {"a": 10.6, "b": 10.542, "c": 14.152, "beta": 100.62}, "sites": [["Sr", "8f", 0.0187, 0.1719, 0.3918], ["Sr", "8f", 0.2037, 0.4539, 0.1185], ["Ge", "8f", 0.1028, 0.1875, 0.6581], ["Ge", "8f", 0.1441, 0.4369, 0.8393], ["P", "4e", 0, 0.4187, 0.25], ["P", "4e", 0, 0.9437, 0.25], ["P", "8f", 0.0274, 0.3323, 0.9407], ["P", "8f", 0.1901, 0.045, 0.5605], ["P", "8f", 0.2392, 0.194, 0.2467]], "relaxed_in": "r²SCAN", "starting_structure": "a calculated one from the Alexandria database"}, "ground_state": {"method": "r²SCAN", "program": "dft", "energy_above_hull_meV_per_atom": 42, "magnetic_order": "none"}, "notes_on_the_results": {"notes": ["Without the coupling, neither edge is a threefold level that lies clear of the other bands, so no split-off energy is given."]}, "run_times": {"this_property": ["r²SCAN+SOC single point with band energies (32 atoms, 16 k-points, with a search for the band edges over many further k-points): 34 s on 16 vCPUs (AMD EPYC)."]}}